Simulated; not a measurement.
{"formula": "Ta3Mo2", "space_group": "I4/mmm", "property": "orbital make-up of the electronic states", "method": {"name": "r²SCAN, with Löwdin's projections of the states", "program": "our DFT code", "known_error": "In our tests on 61 crystals, our DFT code and VASP agreed within 0.05 eV on a centre and 1 point on a share nine times in ten, but another choice of orbitals often changes a share by 10 to 60% of itself, and typically moves a centre by 0.1 eV, or by 0.3 for an early metal's d and 0.7 for a metal's p."}, "notes": ["Our DFT code projects the states on free atoms' orbitals, made orthogonal by Löwdin's method, and our own script averages over energy, so counts and shares are approximate.", "A shell's centre is the mean energy of the middle 80% of its filled states, over all its element's atoms, and its marks are the means around their 10% and 90% points. Its count includes its share of the bonds, so a formally empty shell has one too.", "Energies are from the Fermi level, and states are counted down to −17 eV. A shell may have gaps between its marks, so its centre is a mean and needn't be a level. Weight in a distant band can pull a mark far out, and the centre too.", "Densities of states are of both spins, and are converged to about 5%, except beside narrow peaks and in dips. Those at the Fermi level are averaged over about 0.1 eV, so beside a steep edge they take in its tail.", "The rest of the states lies in shells that aren't named, such as most elements' outer s, or in no orbital, as between the atoms. Most metals' empty p shells aren't projected on, so their neighbours' counts and shares take in part of that weight.", "These states are calculated without spin–orbit coupling, which would split Ta 5d."], "values": {"filled_shells": {"Ta 5d": {"electrons_per_atom": 3.9, "centre_eV": -1.93, "lower_mark_eV": -3.9, "upper_mark_eV": -0.4}, "Mo 4d": {"electrons_per_atom": 5.4, "centre_eV": -1.92, "lower_mark_eV": -3.9, "upper_mark_eV": -0.4}}, "states_at_the_fermi_level_per_eV_per_atom": 0.87, "mean_states_per_eV_per_atom_in_ranges_from_the_fermi_level": {"−1.5 to 0 eV": 1.32, "−0.3 to 0 eV": 1.12, "0 to 0.3 eV": 0.61, "0 to 1.5 eV": 0.39}, "shares_at_the_fermi_level_percent": {"Ta 5d": 44, "Mo 4d": 41, "the rest": 15}, "states_at_the_fermi_level_per_eV_per_atom_of_its_element": {"Ta 5d": 0.63, "Mo 4d": 0.89}}, "structure": {"cell": {"a": 3.229, "c": 16.2}, "sites": [["Ta", "2a", 0, 0, 0], ["Ta", "4e", 0, 0, 0.1953], ["Mo", "4e", 0, 0, 0.4]], "relaxed_in": "r²SCAN", "starting_structure": "a calculated one from the Alexandria database"}, "ground_state": {"method": "r²SCAN", "program": "our DFT code", "energy_above_hull_meV_per_atom": 1, "magnetic_order": "none"}, "notes_on_the_results": {"notes": ["Within 1.5 eV of the Fermi level the density of states, per eV and atom and averaged over about 0.1 eV, is highest (1.71) at −0.65 eV. It stays above half of that from −2.23 to +0.03 eV, which reaches beyond those 1.5 eV. Within 1.5 eV of the Fermi level it is lowest (0.27) at +0.90 eV."]}, "run_times": {"this_property": ["Our DFT code, r²SCAN single point with density of states (5 atoms, 11×11×11 k-mesh, 21×21×21 k-mesh for the density of states): 14 s on 16 vCPUs (AMD EPYC)."]}}